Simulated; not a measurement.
{"material": "amorphous Al₄₆B₃₈Zr₁₆ oxide", "family": "silicate glasses and oxynitrides", "design": {"base": "Al", "second": "B", "second_percent": 38, "third": "Zr", "third_percent": 16, "fourth": null, "fourth_percent": 0, "nitrogen": 0}, "nominal_atomic_percent": {"Al": 17.83, "B": 14.73, "O": 61.24, "Zr": 6.2}, "method": "One cell of this glass, which learned potentials quenched from the melt and DFT then relaxed. One cell's values scatter about the glass's. Springs kept the hot anions from pairing. So fast a quench leaves more disorder than a real glass has, and the composition may really crystallise or unmix. VASP then calculated the cells in r²SCAN+rVV10 at one k-point, without spin. A cell counts as relaxed if no force is over 0.15 eV/Å. A learned potential proposes how the ions follow a strain or a field, and directions in which it slides are pinned. That can leave one cell's modulus a fifth too high. The moduli are Voigt's averages, an upper bound. Neighbours are counted within 1.32 times the cation's usual distance to its three nearest anions, and their means are over the cations. The mean bond length averages each kind of bond's median. The formation energy is from the elements' crystals and molecules, whose runs had their own cutoff and k-meshes, with no correction. The electrons' responses are plain r²SCAN's. The spectrum is of independent electrons on a finer mesh, with the empty bands raised by HSE06's shift. Tauc's line is fitted where α is 30,000 to 200,000 per cm, and no gap is given where it ends well below the cells' lowest transitions. The index is at 633 nm, from ε∞ in a finite field, with that spectrum's dispersion.", "check_against_measurements": {"summary": "Against measurements on dense films and bulk glasses of oxides and oxynitrides, this method's mean error, and its root-mean-square error in a change, were: density 1% low and 5% (45 cases); Young's modulus 18% low and 21% (29 cases); index 1% high and 3% (34 cases); dielectric constant κ 3% low and 37% (76 cases); Tauc gap 13% low and 23% (31 cases, and 1 with no value). Over amorphous materials of all sorts, they were 1% high and 2% for 50 bond lengths, and 1% high and 13% for 53 coordination numbers. No formation energy or thermal conductivity was compared.", "properties": {"density": {"bar": "met", "least_change_taken_as_resolved": "12%"}, "Young's modulus": {"bar": "missed, with an error in a change of 21% (23% among films), against a bar of 11% and 64% for predicting no change", "least_change_taken_as_resolved": "26%"}, "refractive index": {"bar": "missed, with an error in a change of 4.1% among films, against a bar of 3.5% and 19% for predicting no change", "least_change_taken_as_resolved": "7%"}, "dielectric constant κ": {"bar": "missed, with an error in a change of 37% (45% among films), against a bar of 15% and 90% for predicting no change", "least_change_taken_as_resolved": "57%"}, "Tauc gap": {"bar": "missed, with an error in a change of 23%, against a bar of 9% and 39% for predicting no change", "least_change_taken_as_resolved": "26%"}, "mean bond length": {"bar": "missed, with an error in a change of 2.7% among films, against a bar of 2% and 22% for predicting no change", "least_change_taken_as_resolved": "4%"}, "mean coordination number": {"bar": "missed, with an error in a change of 13% (15% among films), against a bar of 10% and 69% for predicting no change", "least_change_taken_as_resolved": "17%"}}}, "atoms_in_the_cell": {"Al": 18, "B": 14, "O": 60, "Zr": 6}, "density_g_per_cm3": 3.555, "youngs_modulus_gpa": 148.792, "mean_coordination": 4.605, "mean_bond_length_angstrom": 1.808, "formation_energy_ev_per_atom": -3.059, "static_dielectric_constant": 10.159, "refractive_index": 1.78, "tauc_gap_ev": 5.842, "bulk_modulus_gpa": 114.837, "shear_modulus_gpa": 57.938, "electronic_dielectric_constant": 3.109, "hse06_gap_between_levels_at_gamma_ev": 5.652, "failures": [], "structure_from_the_learned_potential": {"cubic_cell_side_angstrom": 10.01, "positions_angstrom": {"Al": [[2.283, 0.93, 6.477], [8.175, 8.43, 1.707], [6.694, 3.65, 3.192], [8.516, 3.876, 6.379], [0.479, 4.31, 8.942], [3.883, 1.553, 0.369], [5.37, 0.675, 5.829], [8.857, 5.255, 1.444], [7.836, 9.583, 6.277], [9.576, 7.672, 6.014], [7.992, 1.725, 4.466], [0.141, 9.885, 3.733], [3.494, 8.549, 7.311], [9.024, 5.615, 4.151], [7.502, 3.704, 9.019], [5.848, 0.442, 2.769], [0.394, 9.272, 8.629], [3.471, 7.46, 0.072]], "B": [[1.554, 6.653, 7.767], [4.997, 5.387, 9.354], [4.519, 2.443, 7.836], [2.75, 3.752, 1.984], [3.224, 0.552, 3.775], [4.963, 3.966, 1.061], [2.35, 8.829, 2.401], [5.955, 3.548, 6.109], [7.366, 6.795, 9.55], [9.457, 1.236, 6.886], [6.806, 7.725, 3.505], [1.241, 1.678, 9.93], [4.734, 7.404, 4.927], [0.628, 6.971, 9.883]], "O": [[4.565, 0.877, 4.051], [8.012, 5.514, 5.729], [5.228, 2.325, 6.586], [6.415, 8.752, 2.63], [9.443, 9.301, 5.24], [0.325, 6.641, 4.89], [9.115, 3.735, 8.05], [2.665, 6.971, 6.977], [3.574, 7.352, 4.294], [5.158, 4.68, 5.759], [7.865, 7.851, 6.486], [5.372, 4.151, 2.291], [7.126, 1.87, 2.738], [4.195, 8.653, 8.999], [6.709, 7.787, 8.907], [6.893, 0.312, 4.822], [2.101, 0.698, 4.568], [2.711, 2.716, 6.013], [6.373, 0.001, 7.213], [4.621, 1.437, 8.753], [5.663, 4.189, 9.853], [3.844, 0.04, 6.394], [2.191, 2.795, 2.736], [1.218, 3.026, 9.832], [1.916, 6.976, 9.275], [7.228, 1.871, 9.38], [1.265, 8.574, 3.183], [0.086, 5.715, 0.036], [9.113, 0.083, 7.591], [5.202, 0.691, 1.123], [2.307, 0.941, 0.248], [0.359, 7.491, 7.585], [0.106, 5.699, 2.628], [7.935, 4.774, 2.961], [8.456, 3.679, 0.627], [3.734, 3.265, 0.95], [9.683, 1.624, 3.874], [2.273, 4.832, 4.76], [6.839, 3.898, 7.21], [3.742, 3.474, 8.103], [8.393, 1.865, 6.26], [7.626, 9.626, 0.437], [9.648, 3.968, 4.996], [4.52, 6.113, 0.361], [0.667, 1.689, 6.621], [4.855, 5.721, 8.065], [2.634, 5.063, 2.064], [7.85, 6.803, 0.846], [0.056, 8.179, 0.075], [4.934, 7.697, 6.271], [3.106, 9.949, 2.563], [6.765, 3.12, 4.888], [7.501, 5.654, 8.794], [8.112, 7.391, 3.349], [0.085, 0.913, 9.721], [5.975, 7.077, 4.349], [2.749, 7.817, 1.611], [1.417, 5.193, 7.721], [1.894, 9.604, 7.697], [9.113, 9.815, 2.289]], "Zr": [[1.294, 2.928, 4.579], [6.08, 9.836, 9.183], [3.25, 4.764, 6.586], [8.463, 1.46, 0.883], [6.545, 6.31, 6.901], [1.885, 6.371, 3.465]]}}, "structure_relaxed_by_dft": {"cubic_cell_side_angstrom": 10.006, "positions_angstrom": {"Al": [[2.277, 0.92, 6.483], [8.202, 8.432, 1.693], [6.683, 3.661, 3.188], [8.519, 3.886, 6.38], [0.479, 4.302, 8.941], [3.892, 1.534, 0.386], [5.364, 0.684, 5.83], [8.853, 5.246, 1.445], [7.834, 9.592, 6.273], [9.564, 7.669, 6.005], [7.989, 1.738, 4.466], [0.151, 9.892, 3.736], [3.496, 8.549, 7.311], [9.03, 5.618, 4.147], [7.493, 3.695, 9.013], [5.864, 0.452, 2.787], [0.385, 9.27, 8.63], [3.458, 7.444, 0.065]], "B": [[1.54, 6.657, 7.76], [4.978, 5.359, 9.335], [4.511, 2.444, 7.839], [2.736, 3.735, 1.977], [3.222, 0.551, 3.777], [4.957, 3.979, 1.06], [2.346, 8.823, 2.394], [5.951, 3.554, 6.099], [7.37, 6.79, 9.546], [9.452, 1.245, 6.901], [6.833, 7.727, 3.512], [1.251, 1.666, 9.918], [4.737, 7.408, 4.924], [0.617, 6.963, 9.887]], "O": [[4.562, 0.89, 4.058], [8.025, 5.525, 5.726], [5.228, 2.33, 6.59], [6.445, 8.763, 2.645], [9.436, 9.303, 5.237], [0.338, 6.64, 4.893], [9.113, 3.726, 8.049], [2.655, 6.982, 6.973], [3.579, 7.356, 4.281], [5.151, 4.684, 5.742], [7.857, 7.859, 6.481], [5.368, 4.182, 2.288], [7.119, 1.884, 2.74], [4.195, 8.64, 8.999], [6.716, 7.791, 8.908], [6.884, 0.326, 4.817], [2.089, 0.689, 4.569], [2.718, 2.707, 6.019], [6.365, 0.002, 7.203], [4.616, 1.437, 8.76], [5.666, 4.175, 9.841], [3.84, 0.039, 6.388], [2.173, 2.773, 2.731], [1.221, 3.017, 9.826], [1.905, 6.976, 9.271], [7.232, 1.863, 9.363], [1.257, 8.576, 3.176], [0.08, 5.701, 0.036], [9.102, 0.083, 7.594], [5.218, 0.688, 1.136], [2.317, 0.925, 0.249], [0.343, 7.494, 7.583], [0.115, 5.689, 2.62], [7.935, 4.776, 2.963], [8.448, 3.672, 0.629], [3.739, 3.248, 0.96], [9.676, 1.633, 3.88], [2.277, 4.82, 4.751], [6.839, 3.909, 7.198], [3.737, 3.482, 8.101], [8.387, 1.867, 6.261], [7.631, 9.628, 0.437], [9.648, 3.971, 4.999], [4.471, 6.062, 0.35], [0.669, 1.692, 6.627], [4.851, 5.722, 8.052], [2.621, 5.047, 2.059], [7.851, 6.797, 0.852], [0.039, 8.171, 0.086], [4.926, 7.692, 6.275], [3.117, 9.938, 2.567], [6.764, 3.125, 4.881], [7.493, 5.648, 8.79], [8.14, 7.386, 3.351], [0.091, 0.902, 9.708], [5.989, 7.085, 4.356], [2.741, 7.808, 1.602], [1.405, 5.193, 7.718], [1.89, 9.601, 7.7], [9.123, 9.83, 2.284]], "Zr": [[1.3, 2.924, 4.584], [6.085, 9.834, 9.178], [3.243, 4.772, 6.578], [8.471, 1.464, 0.888], [6.541, 6.316, 6.89], [1.891, 6.364, 3.458]]}}, "run_times": ["melt and quench on the learned potential PET-MAD-S 1.6 (with VASP's single points, to correct its pressure), 6 runs (98 atoms): 3,062 to 4,499 s each on 4 vCPUs (AMD EPYC, Intel Xeon).", "r²SCAN+rVV10 relaxation in VASP, 6 runs (98 atoms): 146 to 539 s each on 16 vCPUs (AMD EPYC, Intel Xeon).", "r²SCAN response to a field in VASP, 4 runs (98 atoms): 684 to 886 s each on 16 vCPUs (AMD EPYC, Intel Xeon).", "r²SCAN+rVV10 force constants in VASP, 4 runs (98 atoms): 355 to 585 s each on 16 vCPUs (AMD EPYC).", "r²SCAN+rVV10 elastic constants in VASP, 6 runs (98 atoms): 386 to 680 s each on 16 vCPUs (AMD EPYC, Intel Xeon).", "HSE06 levels in VASP, 4 runs (98 atoms): 90 to 110 s each on 16 vCPUs (Intel Xeon).", "r²SCAN optical spectrum in VASP, 4 runs (98 atoms): 225 to 741 s each on 16 vCPUs (AMD EPYC, Intel Xeon).", "r²SCAN response to a field in VASP (again, by damped steps, as the Born charges had missed their sum rule) (98 atoms): 955 s on 16 vCPUs (AMD EPYC)."]}